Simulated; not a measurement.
{"formula": "TiAg4Zn5", "space_group": "P4/mmm", "property": "magnetic ground state among collinear orders", "method": {"name": "r²SCAN", "program": "dft", "known_error": "On metals with no moment on V to Ni or in an f shell in our tests, it told rightly whether a magnet has a net moment or is an antiferromagnet in 4 of 7, gave moments to 7 of 18 that have no magnetic order, and made weak magnets' moments several times too large. Its competing phases and elements may have used any of our builds. Put on one zero, their energies agreed within 0.13 meV per atom in nine of ten, but about one magnetic run in fifty ended in another state."}, "notes": ["The moments are spins alone, and a site's is that within a sphere whose radius is about 0.4 of its atom's shortest bond.", "The polarisation is averaged over about 0.1 eV.", "r²SCAN can give a metal moments that are too large, or that the real one lacks, and can choose the wrong order."], "caution": "Some of these results are doubtful; see the notes after them.", "structure": {"cell": {"a": 2.898, "c": 18.485}, "sites": [["Ti", "1a", 0, 0, 0], ["Ag", "2g", 0, 0, 0.201], ["Ag", "2g", 0, 0, 0.4003], ["Zn", "1d", 0.5, 0.5, 0.5], ["Zn", "2h", 0.5, 0.5, 0.1013], ["Zn", "2h", 0.5, 0.5, 0.3003]], "relaxed_in": "r²SCAN", "starting_structure": "a calculated one from the Alexandria database"}, "values": {"magnetic_order": "ferromagnetic", "kind_of_order_is_decided_in_this_method": false, "net_moment_μB_per_formula_unit": 1.01, "magnetisation_T": 0.076, "site_moments_μB": {"Ti": 0.78}, "spin_polarisation_at_fermi_level_percent": 8, "list_of_orders": [{"order": "spins opposed in none of the Ti–Ti pairs at 2.90 Å and half at 18.49 Å", "energy_meV_per_magnetic_atom": -3.2}, {"order": "spins opposed in none of the Ti–Ti pairs at 2.90 Å and all at 18.49 Å", "energy_meV_per_magnetic_atom": -0.6}, {"order": "parallel spins", "energy_meV_per_magnetic_atom": 0}, {"order": "spins opposed in 1/4 of the Ti–Ti pairs at 2.90 Å and all at 18.49 Å", "energy_meV_per_magnetic_atom": 8.4}, {"order": "spins opposed in all of the Ti–Ti pairs at 2.90 Å and none at 18.49 Å (0.5 μB on Ti)", "energy_meV_per_magnetic_atom": 73}]}, "ground_state": {"method": "r²SCAN", "program": "dft", "energy_above_hull_meV_per_atom": 40}, "notes_on_the_results": {"notes": ["By their coarse meshes of k-points, the list's energies can be several meV off.", "The magnetic order is undecided, since the lowest states are too close to rank with confidence. One of them has opposed spins and no net moment, and the values are for another.", "This is the lowest state found from 11 collinear starts. The list's distances and energies, per Ti, are from rougher runs with fewer k-points, on the structure relaxed from parallel spins. With the full k-points, and relaxed only where that promised a gain, the best other state lies 0.1 meV per Ti higher. The list leaves out further states, from +16.6 up."]}}